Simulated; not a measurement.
{"material": "amorphous SiO₂/largely crystalline HfO₂ with an oxide layer of 50% Gd and 50% Sc, at 3.6×10¹⁴ cations/cm²", "family": "thinner and thicker dipole layers between amorphous silica and largely crystalline hafnia", "design": {"dopant": "Gd", "codopant": "Sc", "share": 50, "cations": 4}, "added_cations_1e14_per_cm2": {"Gd": 1.81, "Sc": 1.81}, "method": "Learned potentials made this structure. NEP89 quenched the two films, and PET-MAD relaxed them, and then, with every mass set to 25 u, melted the middle of the stack at 5000 K, held it at 3200 K for 4.5 ps, cooled it to 1400 K in 9 ps and then to 100 K, and relaxed it. r²SCAN in VASP at 420 eV (PAW, Γ point, dipole correction) then relaxed it for up to 12 steps, towards 0.12 eV/Å. Atoms tagged 0 stayed where the potentials put them, and those tagged 2 moved as one body. A threshold shift is the vacuum step of a blank, which is the same stack with a layer of HfO₂, less this stack's. The learned potential is poor for open 4f shells, so it melted Y in place of Gd, and only the DFT relaxation tells the two apart. There Gd is trivalent, with its 4f electrons held in the core, so their levels are left out of the gap. Our DFT code has no PAW file of Eu, Gd or Yb with 4f in the core, so VASP calculated these cells. The undoped ones are our DFT code's. The blank's layer has as many cations as this one. What HSE06 adds to the blank is taken from a blank with eight. No cell was tested for whether bonds still join the silica to the hafnia.", "check_against_measurements": "At this dose the method failed its check. With La, Al and Y, mean shifts from the blank were 0.165 V off, where predicting no shift gives 0.166, though the three came out in the measured order. From the stack with no layer, which wasn't the check's zero, they were 0.05 V off. The measured values were interpolated or scaled from other doses, and the other elements and quantities are unchecked at this one. Measured with Gd alone, in other stacks: about −0.35 V from a cap of unknown dose, though +0.11 V without the gate's silicon overlayer (Caraveo-Frescas et al., Applied Physics Letters, 2012). Measured with Sc alone, in other stacks: −0.05 V for a whole film of its oxide, with fixed charge taken out (Adachi et al., ECS Transactions 11(4), 157, 2007).", "limits": "There is no silicon channel, gate metal or fixed charge, and the layer was put at the interface by hand. The potentials have no explicit long-range electrostatics. PET-MAD's energies favour large dipoles more than r²SCAN's do, so it probably exaggerates differences between layers. The slab's free faces can set its gap. The melt's height is fixed by an assumed volume for each oxide, which the added thickness mostly repeats.", "note": "This is one small glass. Its step scatters from glass to glass by 0.6 to 1.2 V, depending on the layer, so only the mean of many is a prediction. A state's shares are of its weight inside VASP's PAW spheres, and another division would give other shares.", "zero_of_the_shifts": "The blank only adds HfO₂ to HfO₂, which should shift nothing, yet its vacuum step lies 0.21 ± 0.05 V from that of the stack with no layer, for an unknown cause. So the zero of these shifts is unsure by about that much, and those from the blank were mostly more negative than the measured ones. This layer's mean shift is negative from the blank and positive from the stack with no layer, so the calculation doesn't show which way it moves a threshold.", "threshold_shift_of_all_cells_V": {"mean": -0.132, "standard_error": 0.083, "cells": 128, "mean_from_the_stack_with_no_layer": 0.081}, "r2SCAN": {"vacuum_step_hafnia_less_silica_eV": -1.485, "slab_gap_eV": 4.246, "highest_filled_state_shares": {"Si": 0.01, "O": 0.96, "Hf": 0.0, "Gd": 0.02, "Sc": 0.01}, "lowest_empty_state_shares": {"Si": 0.0, "O": 0.12, "Hf": 0.72, "Gd": 0.01, "Sc": 0.15}, "threshold_shift_V": 0.044, "largest_force_left_eV_per_angstrom": 1.488, "dopants": {"Gd": {"effective_coordination_number": 4.75, "oxygen_bond_angstrom": 2.235, "share_of_its_oxygens_on_Si": 0.67, "share_of_its_oxygens_on_Hf": 0.33}, "Sc": {"effective_coordination_number": 5.08, "oxygen_bond_angstrom": 2.07, "share_of_its_oxygens_on_Si": 0.36, "share_of_its_oxygens_on_Hf": 0.73}}, "Si_O_Si_bridges": 44, "oxygens_on_one_Si": 8, "O_O_bonds": 0}, "structure_from_the_learned_potentials": {"cell_angstrom": [10.5, 10.5, 28.0], "elements": "Si Si Si O O Si O Si O O O O O Si O Si O Si O O O Si O O Si O O O O O Si Si Si O Si Si O Si O O O O Si O Si O O O O O Si Si O O O Si Si O O O Si O O Si O O O O O O O O O O Hf O Hf Hf Hf O O Hf O O O O O O Hf Hf O Hf Hf O O Hf Hf O O Hf Hf Hf O O O Hf O Hf O Hf Hf O O O O O Hf O O Hf O O O O O O O O O O Hf O O O O O Hf O O Hf O O O Hf O O Gd O O Sc O O Gd Sc", "tags": "0111111110000101010111011111001000110011111001111100000000010000100101112111222211211221122121221212212121112212111211221111212112112221212222211111111111", "positions_angstrom": [[6.223, 4.49, 6.752], [5.388, 4.372, 9.526], [8.899, 2.317, 11.135], [5.44, 3.252, 10.677], [9.143, 8.992, 12.617], [2.614, 5.462, 9.997], [1.182, 4.831, 9.524], [10.446, 7.977, 12.672], [10.04, 6.679, 13.463], [4.187, 0.811, 6.101], [7.568, 8.087, 6.203], [6.368, 3.982, 8.28], [7.666, 4.291, 6.004], [4.939, 8.152, 12.778], [9.73, 7.758, 7.684], [4.836, 2.141, 11.721], [4.166, 2.169, 8.295], [9.399, 2.065, 13.499], [9.373, 4.705, 7.938], [9.766, 1.269, 12.063], [8.37, 3.113, 12.508], [2.384, 9.712, 12.833], [4.89, 8.663, 6.556], [2.075, 0.576, 13.554], [7.659, 8.788, 12.007], [6.099, 5.674, 10.13], [7.645, 7.518, 10.997], [7.038, 9.994, 11.099], [3.679, 10.112, 8.395], [10.27, 10.38, 7.412], [7.43, 0.087, 9.621], [9.988, 9.17, 8.425], [6.169, 7.696, 7.012], [6.127, 0.39, 8.577], [6.27, 7.246, 10.167], [3.832, 4.522, 12.798], [9.416, 6.224, 5.654], [9.2, 7.764, 6.149], [9.688, 3.417, 10.279], [3.091, 5.314, 11.57], [1.325, 8.546, 13.467], [0.383, 7.645, 11.155], [1.605, 8.296, 10.298], [8.571, 9.499, 9.103], [10.389, 3.931, 8.951], [5.056, 7.8, 11.175], [8.022, 1.554, 10.003], [5.768, 1.79, 12.945], [2.537, 7.082, 9.778], [6.521, 8.477, 13.186], [9.216, 4.729, 6.308], [3.746, 9.859, 6.775], [6.428, 7.874, 8.635], [5.076, 3.48, 6.146], [2.205, 9.547, 6.234], [0.645, 10.102, 6.078], [0.906, 2.618, 6.409], [0.977, 9.071, 9.046], [0.717, 1.18, 5.606], [3.851, 4.817, 9.137], [3.995, 2.358, 6.675], [5.842, 6.102, 6.714], [2.51, 2.918, 6.283], [4.596, 0.791, 9.058], [4.414, 0.945, 10.662], [0.59, 2.769, 8.029], [10.373, 3.712, 5.732], [2.249, 9.453, 11.229], [10.183, 8.895, 5.383], [4.489, 7.103, 13.962], [3.499, 2.901, 12.43], [5.364, 4.628, 13.233], [9.711, 4.56, 20.794], [7.73, 5.416, 14.818], [9.379, 6.432, 15.313], [5.879, 8.371, 16.588], [0.962, 0.426, 21.088], [6.211, 8.334, 22.184], [2.707, 3.087, 22.187], [6.211, 9.808, 20.795], [5.872, 3.07, 16.642], [9.851, 1.778, 18.386], [6.21, 1.835, 20.602], [1.041, 8.396, 18.799], [6.224, 0.3, 16.93], [4.459, 1.791, 22.56], [0.961, 1.796, 22.56], [4.47, 0.577, 18.835], [6.07, 1.835, 18.291], [9.711, 3.089, 22.187], [2.712, 9.81, 20.801], [9.662, 7.154, 18.49], [6.208, 3.086, 22.186], [4.429, 8.376, 18.724], [0.961, 7.044, 22.56], [9.714, 8.338, 22.189], [4.407, 9.684, 17.242], [2.711, 1.838, 20.601], [7.931, 1.264, 18.845], [4.461, 0.424, 21.086], [4.458, 5.672, 21.08], [7.913, 9.56, 16.628], [6.214, 7.084, 20.598], [4.472, 5.828, 18.945], [7.957, 1.791, 22.558], [1.004, 9.619, 17.266], [2.709, 8.406, 16.694], [2.675, 1.949, 18.425], [7.962, 7.041, 22.553], [0.96, 5.677, 21.084], [6.206, 7.111, 18.402], [0.957, 4.238, 22.613], [0.812, 5.584, 15.48], [1.059, 3.084, 18.8], [5.844, 5.858, 16.798], [4.459, 4.232, 22.608], [0.744, 4.478, 17.262], [1.0, 5.864, 18.868], [9.717, 1.84, 20.603], [2.712, 8.336, 22.187], [3.958, 9.386, 13.096], [4.399, 3.1, 18.768], [9.677, 0.146, 17.043], [9.881, 3.062, 16.943], [7.959, 4.233, 22.609], [7.87, 6.09, 19.032], [9.713, 9.81, 20.8], [7.959, 8.497, 18.276], [8.333, 1.556, 14.568], [6.21, 4.558, 20.795], [2.724, 7.165, 18.476], [2.66, 3.244, 16.711], [4.462, 7.039, 22.553], [2.71, 7.087, 20.6], [9.722, 7.09, 20.601], [2.693, 0.455, 16.907], [7.96, 5.672, 21.082], [1.008, 0.552, 18.867], [2.708, 4.56, 20.798], [7.961, 0.422, 21.087], [4.463, 9.481, 22.612], [7.959, 9.482, 22.612], [0.963, 9.486, 22.617], [4.449, 4.449, 17.301], [0.196, 2.785, 14.081], [10.207, 8.097, 16.64], [2.201, 2.495, 14.439], [2.917, 4.718, 14.14], [2.925, 5.826, 16.901], [6.327, 6.863, 15.056], [9.526, 5.638, 17.223], [8.041, 8.039, 15.334], [6.788, 3.238, 14.258], [2.481, 6.494, 15.035]]}, "structure_after_r2SCAN": {"cell_angstrom": [10.5, 10.5, 28.0], "elements": "Si Si Si O O Si O Si O O O O O Si O Si O Si O O O Si O O Si O O O O O Si Si Si O Si Si O Si O O O O Si O Si O O O O O Si Si O O O Si Si O O O Si O O Si O O O O O O O O O O Hf O Hf Hf Hf O O Hf O O O O O O Hf Hf O Hf Hf O O Hf Hf O O Hf Hf Hf O O O Hf O Hf O Hf Hf O O O O O Hf O O Hf O O O O O O O O O O Hf O O O O O Hf O O Hf O O O Hf O O Gd O O Sc O O Gd Sc", "tags": "0111111110000101010111011111001000110011111001111100000000010000100101112111222211211221122121221212212121112212111211221111212112112221212222211111111111", "positions_angstrom": [[6.223, 4.49, 6.752], [5.369, 4.351, 9.515], [8.972, 2.154, 11.005], [5.43, 3.218, 10.668], [9.077, 8.777, 12.641], [2.632, 5.465, 9.785], [1.174, 4.834, 9.456], [10.433, 7.883, 12.58], [10.307, 6.47, 13.346], [4.187, 0.811, 6.101], [7.568, 8.087, 6.203], [6.368, 3.982, 8.28], [7.666, 4.291, 6.004], [4.89, 8.225, 12.658], [9.73, 7.758, 7.684], [4.598, 2.139, 11.622], [4.166, 2.169, 8.295], [9.075, 1.37, 13.285], [9.373, 4.705, 7.938], [9.832, 0.984, 11.827], [8.198, 2.584, 12.397], [2.329, 9.654, 12.754], [4.89, 8.663, 6.556], [2.038, 0.652, 13.085], [7.576, 8.869, 12.007], [5.935, 5.722, 10.167], [7.525, 7.556, 11.034], [7.16, 10.143, 11.085], [3.679, 10.112, 8.395], [10.27, 10.38, 7.412], [7.46, 0.116, 9.551], [9.988, 9.17, 8.425], [6.169, 7.696, 7.012], [6.127, 0.39, 8.577], [6.181, 7.3, 10.15], [3.579, 4.503, 12.584], [9.416, 6.224, 5.654], [9.2, 7.764, 6.149], [9.76, 3.396, 10.337], [3.144, 5.452, 11.334], [1.125, 8.674, 13.413], [0.427, 7.56, 11.077], [1.652, 8.204, 10.198], [8.571, 9.499, 9.103], [10.389, 3.931, 8.951], [5.008, 8.079, 11.011], [8.145, 1.57, 9.749], [5.246, 1.574, 12.958], [2.529, 7.057, 9.464], [6.382, 8.778, 13.116], [9.216, 4.729, 6.308], [3.746, 9.859, 6.775], [6.428, 7.874, 8.635], [5.076, 3.48, 6.146], [2.205, 9.547, 6.234], [0.645, 10.102, 6.078], [0.906, 2.618, 6.409], [0.977, 9.071, 9.046], [0.717, 1.18, 5.606], [3.855, 4.746, 8.98], [3.995, 2.358, 6.675], [5.842, 6.102, 6.714], [2.51, 2.918, 6.283], [4.596, 0.791, 9.058], [4.302, 0.9, 10.612], [0.59, 2.769, 8.029], [10.373, 3.712, 5.732], [2.427, 9.189, 11.198], [10.183, 8.895, 5.383], [4.528, 6.83, 13.345], [3.196, 2.962, 12.026], [4.985, 4.297, 13.374], [8.982, 3.549, 20.177], [7.424, 4.538, 14.191], [8.92, 5.668, 14.664], [5.302, 7.474, 16.066], [0.233, -0.586, 20.47], [5.482, 7.323, 21.567], [1.978, 2.076, 21.569], [5.482, 8.796, 20.177], [5.303, 2.22, 16.301], [9.02, 0.685, 17.824], [5.481, 0.824, 19.984], [0.34, 7.433, 18.24], [5.475, -0.556, 16.289], [3.73, 0.78, 21.942], [0.231, 0.784, 21.942], [3.775, -0.407, 18.249], [5.352, 0.87, 17.778], [8.981, 2.078, 21.569], [1.983, 8.799, 20.183], [9.001, 6.231, 17.891], [5.478, 2.075, 21.568], [3.746, 7.409, 18.089], [0.231, 6.032, 21.942], [8.984, 7.327, 21.571], [3.745, 8.754, 16.628], [1.982, 0.827, 19.984], [7.163, 0.077, 18.289], [3.731, -0.587, 20.468], [3.729, 4.661, 20.462], [7.104, 8.649, 15.939], [5.484, 6.073, 19.98], [3.786, 4.875, 18.396], [7.227, 0.78, 21.94], [0.349, 8.708, 16.706], [2.049, 7.521, 16.133], [1.976, 0.999, 17.794], [7.232, 6.03, 21.936], [0.23, 4.666, 20.466], [5.579, 6.191, 17.813], [0.227, 3.227, 21.995], [0.135, 4.426, 14.91], [0.238, 2.001, 17.964], [5.24, 4.904, 16.291], [3.73, 3.221, 21.99], [-0.352, 3.416, 16.632], [0.189, 4.816, 18.22], [8.987, 0.829, 19.985], [1.982, 7.325, 21.569], [3.794, 9.24, 13.345], [3.662, 2.121, 18.225], [8.975, -0.896, 16.44], [8.528, 2.184, 16.689], [7.23, 3.222, 21.991], [7.202, 5.134, 18.447], [8.984, 8.799, 20.182], [7.366, 7.525, 17.568], [7.898, 0.604, 14.036], [5.48, 3.546, 20.177], [2.035, 6.233, 17.92], [2.117, 2.371, 16.137], [3.733, 6.028, 21.936], [1.98, 6.076, 19.982], [8.992, 6.078, 19.983], [2.005, -0.506, 16.398], [7.23, 4.661, 20.464], [0.28, -0.438, 18.309], [1.978, 3.549, 20.18], [7.231, -0.589, 20.469], [3.733, 8.47, 21.994], [7.23, 8.471, 21.994], [0.234, 8.475, 21.999], [3.761, 3.562, 16.818], [-0.386, 2.023, 14.288], [9.883, 7.026, 15.995], [1.606, 2.504, 13.975], [2.413, 4.671, 13.694], [2.267, 4.985, 16.383], [5.784, 5.773, 14.508], [8.722, 4.83, 16.509], [7.499, 7.112, 14.754], [6.56, 2.462, 14.34], [1.467, 5.981, 14.767]]}, "run_times": ["melt and quench of 2 cells with the learned potential PET-MAD, 64 runs (154 atoms): 2,725 to 5,747 s each on 4 vCPUs (AMD EPYC, Intel Xeon).", "r²SCAN relaxation in VASP, 128 runs (154 atoms): 889 to 4,118 s each on 16 vCPUs (AMD EPYC, Intel Xeon).", "HSE06 single point in VASP, 4 runs (154 atoms): 1,072 to 1,148 s each on 16 vCPUs (AMD EPYC, Intel Xeon)."]}